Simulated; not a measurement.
{"formula": "Na2Si2S5", "space_group": "Cmcm", "property": "refractive index and optical absorption", "method": {"name": "r²SCAN by independent particles, moved to HSE06's gap, without excitons, local fields, phonons or spin–orbit coupling", "program": "dft", "known_error": "In our tests on 54 crystals with direct gaps over 1.2 eV, it missed the refractive index measured below the gap by 3% on average, while Abbe numbers were about a quarter too high, and absorption near the edge was often only half the measured."}, "notes": ["Coordinates of k are in the reciprocal axes of the conventional cell.", "The remaining notes are on the crystal's structure and ground state.", "The gap in r²SCAN is typically 20 to 30% too narrow, by our tests."], "structure": {"cell": {"a": 12.756, "b": 12.696, "c": 10.43}, "sites": [["Na", "8e", 0.1515, 0, 0], ["Na", "8g", 0.1616, 0.2554, 0.25], ["Si", "8f", 0, 0.2534, 0.5842], ["Si", "8g", 0.1352, 0.5519, 0.25], ["S", "4c", 0, 0.4526, 0.25], ["S", "4c", 0, 0.8453, 0.25], ["S", "8f", 0, 0.1593, 0.0768], ["S", "8g", 0.2331, 0.9599, 0.25], ["S", "16h", 0.1396, 0.3494, 0.5819]], "relaxed_in": "r²SCAN", "starting_structure": "a measured one from the Crystallography Open Database"}, "values": {"refractive_index_at_long_wavelengths": 2.04, "electronic_permittivity": 4.15, "refractive_index_at_589_nm": 2.1, "refractive_index_at_589_nm_by_polarisation": {"along a": 2.12, "along b": 2.1, "along c": 2.09}, "birefringence_at_long_wavelengths": 0.024, "birefringence_at_589_nm": 0.028, "abbe_number": 23, "onset_of_direct_absorption_at_1_per_μm_eV": 4.77, "onset_above_band_gap_eV": 0.21, "onset_of_direct_absorption_at_10_per_μm_eV": 5.19, "direct_absorption_at_589_nm_per_μm": 0, "efficiency_of_an_ideal_solar_cell_0.5_μm_thick_by_direct_absorption_percent": 0.0}, "ground_state": {"method": "r²SCAN", "program": "dft", "energy_above_hull_meV_per_atom": 0, "magnetic_order": "none"}, "notes_on_the_results": {"notes": ["Every transition is moved up by 0.62 eV, which makes the least direct gap 4.59 eV, as in HSE06. The band gap in HSE06 is 4.56 eV, and without phonons nothing is absorbed between the two.", "The transition across r²SCAN's least direct gap, at a point near k = (0, 0.83, 0), is weak: its Kane energy 2|p|²/m is 0.29 eV, as a mean over polarisations (0.86 along a, 0.00 along b and 0.02 along c). That is summed over the 2 transitions within about 0.03 eV of the lowest. The first transition at that point whose mean Kane energy is 1 eV or more lies 0.72 eV higher.", "Some polarisation reaches 1 per μm at 4.63 eV, and at 4.91 eV all of them do, a spread of 0.28 eV. By axis, it is first reached at 4.63 eV along a, 4.91 eV along b and 4.79 eV along c.", "Up to 12 eV, the mean ε₂, smoothed, has peaks of 7.7 at 6.0 eV, 6.3 at 8.3 eV and 6.4 at 9.7 eV.", "The onsets share the error of HSE06's gap. In our tests on crystals other than halides to which it gave 4 to 6 eV, HSE06 missed 14 measured band gaps by 0.4 eV on average, nearly always too narrow, and 28 edges of absorption by as much, either way."]}, "run_times": {"this_property": ["HSE06 single point with band energies (36 atoms, 8 k-points, bands at 5 k-points): 37 s on 32 vCPUs (AMD EPYC).", "r²SCAN single point with independent-particle optics, 2 runs (36 atoms, 32 k-points): 23 s (1 k-point for the optics, 79 empty bands) and 7.0 min (155 empty bands) on 16 vCPUs (AMD EPYC).", "Together these used 2.3 vCPU-hours."]}}